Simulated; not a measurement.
{"formula": "Ba4AgAuO6", "space_group": "Cmcm", "property": "point defect", "of": {"defect": "O vacancy", "site": ["O", "8f", 0, 0.27, 0.6089]}, "method": {"name": "r²SCAN supercell at one k-point, searched from several starting structures in PBEsol, corrected for its size, and set against HSE06's band edges", "program": "VASP 6.6.1, with our DFT code for the band edges and the permittivity, and pydefect 0.10.1 for the correction", "known_error": "Seven anion vacancies' levels were 0.6 eV from measured ones on average; formation energies were 0.5 eV off for Schottky and Frenkel pairs, nearly all in halides, and a like calculation of neutral oxygen vacancies was 0.8 eV off."}, "notes": ["O₂ is taken as no richer than at 1000 K and 1 bar, and all else is at 0 K.", "The remaining notes are on the crystal's structure and ground state.", "r²SCAN puts Cu's and Ag's filled d levels too high, so such a compound's gap is typically 0.8 to 1.5 eV too narrow, and can close."], "caution": "Some of these results are doubtful; see the notes after them.", "values": {"host_band_gap_eV": 3.06, "stable_charges": [1, 0], "further_charges_may_be_stable": true, "transition_levels": [{"charges": "+1/0", "above_valence_band_eV": 1.08, "below_conduction_band_eV": 1.98}], "formation_energy_with_fermi_level_at_valence_band_top_eV": {"+1": 0.03, "0": 1.11}, "formation_energy_with_fermi_level_in_mid_gap_eV": 1.11, "growth_for_these_energies": {"favours_the_defect": "most", "chemical_potentials_from_elements_at_0_K_eV": {"O": -1.28}, "in_equilibrium_with": ["elemental Ag", "solid Ba₉Au₂O₁₂ from the Materials Project", "solid Ag₈Au from Alexandria"]}, "opposite_growth": {"chemical_potentials_from_elements_at_0_K_eV": {"O": -1.1}, "in_equilibrium_with": ["O₂ gas at 1000 K and 1 bar"], "adds_to_formation_energy_eV": 0.18}, "unpaired_electrons": {"+1": 1, "0": 0}, "capture_of_a_carrier": {"charge_before": 1, "captures": "electron", "zero_phonon_line_eV": 1.98, "relaxation_energy_eV": 0.41, "mean_phonon_energy_meV": 36, "huang_rhys_factor": 11.2, "classical_barrier_to_nonradiative_capture_eV": 1.52, "emission_peak_if_radiative_eV": 1.57, "emission_width_at_300_K_eV": 0.37}}, "structure": {"cell": {"a": 13.258, "b": 5.807, "c": 11.431}, "sites": [["Ag", "4c", 0, 0.4052, 0.25], ["Ba", "8e", 0.3536, 0, 0], ["Ba", "8g", 0.1457, 0.9338, 0.25], ["Au", "4a", 0, 0, 0], ["O", "8e", 0.1538, 0, 0], ["O", "8f", 0, 0.27, 0.6089], ["O", "8g", 0.1598, 0.4022, 0.25]], "relaxed_in": "r²SCAN", "starting_structure": "a measured one from the Crystallography Open Database"}, "ground_state": {"method": "r²SCAN", "program": "our DFT code", "energy_above_hull_meV_per_atom": 0, "magnetic_order": "none"}, "notes_on_the_results": {"notes": ["Charges from +2 to 0 were calculated, in a supercell of 72 atoms whose images lie 10.9 Å apart. There, at one mean-value k-point, away from Γ, VASP relaxed six defect structures with PBEsol, and then, with r²SCAN, the best at each charge that the defect held. A relaxation stops, often at its first step in the second functional, once it is predicted to gain under 4 meV more in the first or 8 meV in the second, and that gain is counted. One that runs out of steps may have up to 50 meV left. The size correction (after Kumagai and Oba) uses a static permittivity of 12 to 20 by axis. Of three sites it is on the one that is lowest at a charge of +2, by 0.55 and 1.35 eV in PBEsol. Its other charges were started only there, and on another site its levels may differ.", "Aligned by the mean electrostatic potential, HSE06's valence-band top lies 0.54 eV below r²SCAN's, and its conduction-band bottom 0.34 eV above r²SCAN's, whose gap is 2.18 eV with the supercell's settings. These values leave out spin–orbit coupling, which hardly changes the ground state's gap. Unless it is said below, a deep level stays put while those edges move, so its depth changes by that edge's shift.", "At a charge of +1, with one unpaired electron and 62% of the atoms' spin on one O and one Ag, its nearest Au (at first 2.00 Å away) moves about 0.2 Å inwards. At a charge of 0, its nearest Au (at first 2.00 Å away) moves about 0.3 Å inwards.", "At a charge of +1 the defect can capture an electron from the conduction-band bottom, which frees 1.98 eV. The atoms then move, by 2.5 amu^½ Å in mass-weighted distance, and give 0.41 eV to phonons, so the emission peaks at 1.57 eV. Of that relaxation, 0.16 eV is the correction for the cell's size, mostly for the ions' polarisation beyond it. The motion and its forces are only those within the cell. By the forces that set off that motion, the phonons' mean energy is 36 meV, and so the Huang–Rhys factor is 11. That makes the band 0.29 eV wide at half its height in the cold, and 0.37 eV at 300 K. The two states' parabolas cross 1.5 eV up, which is the classical barrier to capture without light. Any error in HSE06's gap passes into these energies. Stiff modes rule the phonons' mean energy, so the Huang–Rhys factor is a lower bound. The electron is taken from its band's edge, though by this method it first traps itself in this crystal, by 0.78 eV, which would lower the zero-phonon line by as much. In our tests in GaN, this method's emission peaks were 0.15 to 0.9 eV too low.", "No run was made at a negative charge, since the search stops where PBEsol shows no level of the defect's own for more electrons, so such a state isn't ruled out.", "HSE06 often makes so wide a gap too narrow, by a few tenths of an eV or, in the widest, by over 2 eV, so levels may lie further from one edge or both than is given, and one just inside the true gap may be missed. The edges' error also passes into the formation energies of charged states, and of those with a shallow or localised carrier."]}, "run_times": {"this_property": ["Our DFT code, r²SCAN single point (24 atoms, 24 k-points): 23 s on 4 vCPUs (AMD EPYC).", "Our DFT code, HSE06 single point with band energies (24 atoms, 24 k-points, bands at 5 k-points): 4.9 min on 16 vCPUs (AMD EPYC).", "Our DFT code, r²SCAN single point with band energies (24 atoms, 75 k-points, bands at 4 k-points): 11 s on 16 vCPUs (AMD EPYC).", "Our DFT code, r²SCAN DFPT Γ-point phonons, permittivity and Born charges with their ground state (24 atoms, 40 k-points, further k-points of its own for the field's response): 8.4 min on 16 vCPUs (Intel Xeon).", "pydefect, finite-size charge corrections, 7 runs: 2 to 3 s each on 4 vCPUs (AMD EPYC), summing to 19 s.", "Its runs, timed or not, include those on the perfect crystal, and any on an element, but not those behind its hull of competing phases."]}}